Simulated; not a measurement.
{"step": "BH2OCH(CH2N(CH3)2)(CH3)* → dmap* + BH2*", "abbreviations": {"dmap": "1-dimethylamino-2-propoxide, C5H12NO"}, "face": "Ni(111)", "about": "Part of a network of reactions for the thermal atomic layer deposition of Ni on itself. The slab was cut from the crystal at rev-vdW-DF2's lattice (a = 3.497 Å), and is 6.1 Å thick, with its lowest 50% of atoms held. It's a magnet in rev-vdW-DF2, with up to 0.7 μB on an atom, and the learned potentials that proposed its structures take no spin. In rev-vdW-DF2's tests of this slab with Cl, CO and an adatom, a finer k-mesh than the energies' moved an energy of adsorption by up to 0.01 eV (0.8%), a wider cell (where the site was the same) by 0.007 eV (0.4%), and more held layers by 0.01 eV (0.6%), where the percentages are of those energies' mean size. r²SCAN+rVV10 makes the clean slab a stronger magnet than rev-vdW-DF2 does (0.81 μB an atom against 0.65), and can stand apart on it: counted from CH₄ and H₂, it puts a C atom 0.48 eV higher, against at most 0.13 on the pure metals without spin.", "method": "Plane-wave PAW DFT in our DFT code. rev-vdW-DF2 made the structures and vibrations, from starts that learned potentials proposed, and r²SCAN+rVV10, optB88-vdW and RPBE are single points on those structures. optB88-vdW is close kin to rev-vdW-DF2, so their agreement shows little, and RPBE has no dispersion, so it binds large fragments too weakly. A star marks what is adsorbed. Each fragment is alone in its cell on a clean face, where a film that grows is crowded and rough. Energies are electronic, with no zero-point energy unless they say so. The slab is Ni64, with its lowest 32 atoms held, in a cell of 0.85 nm² by 25 Å, with a dipole correction. Its k-mesh is 2×2 shifted for structures and 3×3 shifted for energies, which are extrapolated from a Gaussian smearing of 0.2 eV. Each energy had a search for lower electronic states. rev-vdW-DF2's also tested for a magnet, and the other methods have spin only where it found one. Wavenumbers are with the slab held still, so by the reduced mass the stretch of a bond to one of its atoms is too low, by up to about half where that atom is much the lighter. Reactants and products are each at their lowest found, and apart, from runs that aren't among those timed here. Free molecules and solids were relaxed in rev-vdW-DF2 too, in cells and meshes of their own, and each method has one cutoff for them and the slab. Atoms count as bonded within 1.22 times the sum of their covalent radii plus 0.1 Å, and hollows of different stacking aren't told apart.", "search": "The learned potential PET-MAD began 18 scans and 40 guesses with the bonds half made, and refined the lowest, which it also tried at 24 other places. Another learned potential climbed from 32 copies of the lowest tops. DFT tried 3 of the lowest paths, and a lower one may exist. Moves between sites and conformers are taken to be faster than the step. One calculator jumped between all these structures, which is the likely cause of any warning on its trajectory's energy.", "known_errors": ["Against 15 barriers of small molecules on Ru, Rh, Ir and NiAl, derived from measurements (three are those of functionals that match molecular beams, one of them RPBE), the mean absolute error was 0.41 eV (46% of the mean size) in rev-vdW-DF2, 0.50 (55%) in r²SCAN+rVV10, 0.35 (39%) in optB88-vdW and 0.16 (18%) in RPBE. On average rev-vdW-DF2 put the 7 from the gas 0.56 eV (77%) too low, the 5 splittings on the surface 0.29 eV (31%) too low and the 3 recombinations 0.28 eV (22%) too high. In rev-vdW-DF2, 29 differences between them of over 0.2 eV (0.87 on average) were 58% off, and 86% had the right sign. So rev-vdW-DF2 missed our pass mark (0.2 eV and 25%, with differences under 50% off and 85% right in sign). RPBE met it. Trends between faces are barely tested. No measured case had a halogen, a precursor or a large ligand, or was on Mo or a silicide.", "A random 162 steps were searched again on PET-MAD alone, about three times as hard and from another seed. In rev-vdW-DF2 its top was over 0.1 eV lower (about 14% of a typical barrier) in 24, and that much higher in 11. Only 10 of the lower ones were converged saddles that lead to the products, and those were at most 0.5 eV lower.", "As a test of the program alone, VASP made r²SCAN+rVV10 single points on the same structures for 1099 steps of smaller fragments without spin. Its barriers differed from our DFT code's by a mean 0.004 eV (0.6% of their mean size), and by at most 0.03."], "outcome": "The top is a saddle that was converged on DFT's forces, with a negative curvature along its mode. DFT relaxations from its two sides gave the structures before and after it. Those could stop at 0.05 eV/Å, so either may be a shelf and no true minimum.", "top_above_the_reactants_eV": {"rev-vdW-DF2": 1.08, "r²SCAN+rVV10": 0.89, "optB88-vdW": 1.02, "RPBE": 1.26, "range": "0.37 eV, 35% of their mean size (0.19 eV without RPBE)"}, "top_above_the_free_molecule_eV": {"rev-vdW-DF2": -0.65, "r²SCAN+rVV10": -1.19, "optB88-vdW": -0.7, "RPBE": 1.26, "range": "2.45 eV, 258% of their mean size (0.54 eV without RPBE)", "signs": "differ, but only by RPBE's"}, "reaction_energy_eV": {"rev-vdW-DF2": 0.41, "r²SCAN+rVV10": 0.16, "optB88-vdW": 0.37, "RPBE": 0.53, "range": "0.37 eV, 101% of their mean size (0.25 eV without RPBE)", "signs": "agree"}, "rates": {"about": "By transition-state theory, at kT/h over the highest in free energy of the top and the two sides, with no tunnelling, diffusion or count of equivalent paths. Where two fragments meet, a constant is per site, and is to be multiplied by both coverages. The adsorbate's atoms vibrate harmonically on a rigid slab, with imaginary modes and those under 50 cm⁻¹ raised to that, which understates the entropy of what is loosely bound.", "°C": [200, 300, 400], "forward": {"rev-vdW-DF2_zero_point_change_to_the_top_eV": -0.01, "rev-vdW-DF2_prefactor_over_the_top_at_300_°C_per_s": "4.8e+12", "log10_rate_constant_per_s": {"rev-vdW-DF2": [1.3, 3.4, 4.8], "r²SCAN+rVV10": [3.3, 4.9, 6.1], "optB88-vdW": [1.9, 3.8, 5.2], "RPBE": [-0.7, 1.7, 3.4], "range": [4.0, 3.2, 2.7], "range_without_RPBE": [2.0, 1.5, 1.3]}}, "backward": {"rev-vdW-DF2_zero_point_change_to_the_top_eV": 0.0, "rev-vdW-DF2_prefactor_over_the_top_at_300_°C_per_s": "3.6e+12", "log10_rate_constant_per_s": {"rev-vdW-DF2": [5.5, 6.7, 7.6], "r²SCAN+rVV10": [4.8, 6.1, 7.1], "optB88-vdW": [5.6, 6.8, 7.7], "RPBE": [4.7, 6.0, 7.0], "range": [0.9, 0.8, 0.7], "range_without_RPBE": [0.8, 0.7, 0.6]}}, "from_the_gas": {"about": "Of an ideal gas that is trapped at every collision, and then either leaves or takes this step, on 15 sites a nm².", "collisions_per_site_and_s_at_10_Pa": [7500.0, 6800.0, 6300.0], "log10_chance_per_collision": {"rev-vdW-DF2": [0.0, 0.0, -0.2], "r²SCAN+rVV10": [0.0, 0.0, 0.0], "optB88-vdW": [0.0, 0.0, -0.1], "RPBE": [-18.1, -15.8, -14.2], "range": [18.1, 15.8, 14.2], "range_without_RPBE": [0.0, 0.0, 0.2]}}}, "in_rev-vdW-DF2": {"apart": {"BH2OCH(CH2N(CH3)2)(CH3)*": "B to 3 Ni; H to 1 Ni (×2); N to 1 Ni", "BH2*": "B to 3 Ni; H to 1 Ni", "dmap*": "O to 3 Ni; N to 1 Ni"}, "along_the_path": {"before": {"eV_against_the_top_on_the_structures_mesh": -0.92, "parting_B1–O4_Å": 1.39, "bonded": "B to 3 Ni; H to 1 Ni (×2); N to 1 Ni"}, "top": {"eV_against_the_top_on_the_structures_mesh": 0.0, "parting_B1–O4_Å": 2.06, "bonded": "B to 3 Ni; H to 1 Ni; O to 2 Ni; N to 1 Ni"}, "after": {"eV_against_the_top_on_the_structures_mesh": -0.58, "parting_B1–O4_Å": 2.93, "bonded": "B to 3 Ni; H to 1 Ni; O to 3 Ni; N to 1 Ni"}}, "at_the_top": {"bonds_to_the_slab_Å": {"B1–Ni(s)": [1.97, 2.1, 2.1], "H2–Ni(s)": [1.6], "O4–Ni(s)": [2.01, 2.03], "N14–Ni(s)": [2.15]}, "own_bonds_Å": {"B1–H2": 1.33, "B1–H3": 1.2, "O4–C5": 1.44, "C5–C7": 1.52, "C5–C11": 1.53, "C11–N14": 1.49, "N14–C15": 1.49, "N14–C19": 1.48}, "bader_charge_e": -0.49, "bader_charges_e": {"B1": 0.94, "O4": -1.04, "C5": 0.49, "C7": 0.01, "C11": 0.27, "N14": -0.91, "C15": 0.28, "C19": 0.28}, "work_function_eV": {"clean": 5.33, "with_it": 3.73}, "d_band_centre_of_the_bonded_atoms_when_clean_eV": -1.46, "moment_of_the_cell_μB": {"clean": 41.45, "with_it": 40.81}, "largest_move_of_a_slab_atom_Å": 0.24, "wavenumbers_cm-1": "304i 69 78 104 153 165 195 213 217 233 261 300 317 328 340 368 449 475 485 491 535 605 620 798 808 825 890 907 978 1001 1029 1063 1076 1109 1146 1157 1214 1264 1286 1316 1346 1359 1377 1382 1391 1409 1418 1423 1424 1435 1437 1446 1737 2510 2847 2870 2877 2878 2897 2913 2965 2981 2988 3003 3019 3037", "structure_Å": "B1 0.00 0.00 1.49; H2 -1.13 0.68 1.62; H3 0.53 0.02 2.58; O4 -1.05 -1.77 1.60; C5 -1.09 -2.43 2.87; H6 -1.50 -1.69 3.59; C7 0.31 -2.84 3.33; H8 0.97 -1.97 3.36; H9 0.28 -3.30 4.33; H10 0.74 -3.57 2.62; C11 -1.97 -3.68 2.87; H12 -1.48 -4.48 2.28; H13 -2.00 -4.03 3.93; N14 -3.38 -3.57 2.38; C15 -4.09 -4.77 2.88; H16 -3.59 -5.68 2.51; H17 -5.13 -4.76 2.51; H18 -4.10 -4.78 3.99; C19 -4.04 -2.38 2.96; H20 -5.10 -2.38 2.66; H21 -3.98 -2.41 4.07; H22 -3.58 -1.46 2.59; Ni(s) -1.09 0.72 0.02; Ni(s) 0.24 -1.53 0.08; Ni(s) 1.41 0.63 0.06; Ni(s) -2.33 -1.48 0.05; Ni(s) -3.52 -3.63 0.23"}}, "notes": ["No barrier was sought between the gas and its adsorbed state."], "run_times": ["a search for a fragment's poses with the learned potential PET-MAD (86 atoms): 877 s on 16 vCPUs (AMD EPYC).", "a search for a step's saddles with the learned potential PET-MAD (86 atoms): 919 s on 16 vCPUs (Intel Xeon).", "rev-vdW-DF2 search for a saddle and its ends in our DFT code, with the learned potential PET-MAD choosing the steps (86 atoms): 2,498 s on 16 vCPUs (Intel Xeon).", "rev-vdW-DF2 relaxation of a slab in our DFT code (64 atoms): 78 s on 16 vCPUs (AMD EPYC).", "rev-vdW-DF2 single point on a slab in our DFT code, with a search for lower electronic states, 3 runs (64 to 86 atoms): 123 to 252 s each on 16 vCPUs (AMD EPYC, Intel Xeon).", "r²SCAN+rVV10 single point on a slab in our DFT code, with a search for lower electronic states, 2 runs (64 to 86 atoms): 823 to 859 s each on 16 vCPUs (AMD EPYC).", "optB88-vdW single point on a slab in our DFT code, with a search for lower electronic states, 2 runs (64 to 86 atoms): 390 to 463 s each on 16 vCPUs (Intel Xeon).", "RPBE single point on a slab in our DFT code, with a search for lower electronic states, 2 runs (64 to 86 atoms): 146 to 187 s each on 16 vCPUs (AMD EPYC, Intel Xeon).", "searches for saddles and their ends with a learned potential, and not DFT (86 atoms): 25 s on one shared H100.", "rev-vdW-DF2 force constants of an adsorbate by finite differences in our DFT code, 4 runs (86 atoms): 810 to 2,704 s each on 16 vCPUs (AMD EPYC, Intel Xeon)."]}